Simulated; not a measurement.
{"formula": "FeIn2PuO8", "space_group": "Cmmm", "property": "phonon spectrum", "method": {"name": "harmonic phonons by finite displacements in r²SCAN+U", "program": "The DFT code for the forces and phonopy 4.13 for the interpolation, with our own scripts for the force constants and sums", "known_error": "In our tests of r²SCAN on magnetic insulators, mostly with a U, the highest optical frequency at Γ, without any longitudinal shift, was typically 1% from the measured one and at worst 35% (17 crystals), and the entropy, which lacks the spins' part, up to 22% too low (4)."}, "notes": ["The force constants are from frozen waves at 8 distinct wavevectors, on a superlattice that is at least 9 Å across.", "Its magnetic state has less symmetry than its space group, as has any distortion that comes with it, which can split modes, and where it makes two kinds of one named point, the softer is listed.", "The LO–TO splitting is from Born charges and ε∞ found by perturbation theory with PBEsol+U, on the crystal as relaxed in PBEsol+U, with a U of 3.5 eV on Fe and 4 eV on Pu, so the longitudinal modes and the highest frequency are less sure than the rest.", "On a superlattice under 10 Å across the displacements may be off by 5% or more, since it has few of the long waves on which they rest.", "The sums over the modes are given whether or not the crystal survives to each temperature, and leave out anharmonicity, thermal expansion and the spins' part.", "An instability between the calculated wavevectors could be missed, as could a weak one to a uniform strain.", "The Debye temperature is that of a Debye spectrum with the same mean frequency, and can lie far from the usual one, which rests on the sound waves.", "The dispersion's lines are in the reciprocal axes of the conventional cell, and run from Γ up to the wave that doubles the primitive cell. A point with * is interpolated, which is least sure for the lowest branches, and can make a real mode imaginary. At ζ = 0 the longitudinal modes have their shift for that direction. On a superlattice under 10 Å across, a low mode with * can be off by half or more, as one was in our test of HfVGe. The moments make some equivalent directions unlike. Each line is only one of those, and its indices don't say which.", "Wavevectors q are in the reciprocal axes of the conventional cell.", "The vibrations are calculated without spin–orbit coupling, which can shift them with such heavy atoms.", "We haven't tested the vibrations of any compound of Np, Pu, Am or Cm against measurement.", "The remaining notes are on the crystal's structure and ground state.", "A partly filled 5f shell has several states in r²SCAN, and a calculation can end in one that is up to 0.1 eV per atom above the lowest, with another gap and another ranking of the magnetic orders.", "r²SCAN puts the filled 5f levels of plutonium too high and the empty ones too low, so the real gap may be much wider than r²SCAN's, as it was by 1.5 to 2 eV in our tests of three dioxides.", "r²SCAN+U can choose the wrong magnetic order, or give one to a crystal that really has none."], "caution": "The crystal's structure or ground state is in some doubt; see the notes after the results.", "structure": {"cell": {"a": 6.705, "b": 7.013, "c": 6.453}, "sites": [["Fe", "2a", 0, 0, 0], ["In", "4l", 0, 0.5, 0.2381], ["Pu", "2d", 0, 0, 0.5], ["O", "4g", 0.2866, 0, 0], ["O", "4h", 0.3011, 0, 0.5], ["O", "8n", 0, 0.1826, 0.2618]], "relaxed_in": "r²SCAN+U (U = 2.5 eV on Fe)", "starting_structure": "a calculated one from the Alexandria database"}, "values": {"has_imaginary_modes": false, "highest_frequency_cm-1": 729, "optical_frequencies_at_gamma_cm-1": [92, 102, 111, 125, 134, 165, 171, 209, 232, 238, 240, 255, 256, 269, 283, 287, 327, 339, 360, 393, 394, 423, 429, 473, 494, 495, 504, 508, 530, 565, 627, 638, 723], "frequencies_at_zone_boundary_cm-1": {"q = (1, 0, 1/2)": [33, 75, 94, 94, 102, 142, 146, 158, 173, 180, 190, 194, 206, 210, 230, 252, 265, 282, 311, 327, 331, 350, 365, 428, 452, 468, 482, 489, 489, 516, 524, 563, 571, 633, 692, 699], "q = (0, 0, 1/2)": [52, 54, 77, 91, 97, 128, 137, 155, 165, 172, 197, 204, 217, 225, 238, 246, 301, 304, 309, 320, 325, 355, 429, 440, 448, 457, 465, 478, 496, 520, 522, 550, 554, 640, 678, 713], "q = (1/2, 1/2, 1/2)": [60, 100, 106, 110, 121, 134, 142, 148, 167, 170, 172, 208, 211, 215, 238, 262, 285, 298, 299, 311, 325, 336, 336, 406, 421, 452, 463, 486, 495, 521, 558, 559, 626, 673, 675, 695], "q = (1, 0, 0)": [62, 65, 78, 94, 104, 109, 120, 161, 172, 183, 202, 214, 231, 257, 257, 259, 260, 271, 274, 293, 359, 377, 381, 394, 397, 438, 469, 498, 507, 517, 524, 584, 604, 608, 688, 710], "q = (1/2, 1/2, 0)": [84, 101, 103, 111, 118, 120, 126, 134, 157, 178, 194, 197, 225, 234, 243, 257, 277, 280, 302, 320, 338, 344, 350, 387, 395, 424, 464, 465, 515, 542, 554, 590, 590, 641, 693, 727]}, "dispersion_cm-1": {"(ζ, 0, 0)": {"ζ = 0": [0, 0, 0, 92, 102, 111, 125, 134, 165, 181, 209, 232, 238, 240, 256, 262, 269, 283, 287, 336, 339, 360, 393, 394, 423, 429, 473, 494, 495, 504, 508, 565, 627, 638, 704, 723], "ζ = 1/2*": [53, 78, 104, 108, 114, 116, 131, 143, 174, 178, 194, 200, 224, 232, 251, 259, 280, 290, 290, 322, 331, 347, 366, 383, 420, 431, 446, 464, 494, 515, 573, 574, 618, 644, 697, 725], "ζ = 1": [62, 65, 78, 94, 104, 109, 120, 161, 172, 183, 202, 214, 231, 257, 257, 259, 260, 271, 274, 293, 359, 377, 381, 394, 397, 438, 469, 498, 507, 517, 524, 584, 604, 608, 688, 710]}, "(0, ζ, 0)": {"ζ = 0": [0, 0, 0, 92, 102, 111, 132, 134, 170, 171, 227, 232, 238, 255, 256, 269, 283, 284, 287, 327, 339, 392, 393, 394, 423, 429, 473, 494, 495, 504, 508, 530, 597, 627, 638, 723], "ζ = 1/2*": [44, 55, 104, 107, 109, 127, 129, 135, 139, 171, 216, 223, 234, 257, 260, 266, 271, 275, 279, 296, 355, 356, 380, 395, 415, 425, 476, 496, 513, 527, 529, 553, 592, 605, 665, 724], "ζ = 1": [62, 65, 78, 94, 104, 109, 120, 161, 172, 183, 202, 214, 231, 257, 257, 259, 260, 271, 274, 293, 359, 377, 381, 394, 397, 438, 469, 498, 507, 517, 524, 584, 604, 608, 688, 710]}, "(0, 0, ζ)": {"ζ = 0": [0, 0, 0, 92, 102, 111, 125, 136, 165, 171, 209, 238, 240, 255, 256, 269, 274, 283, 287, 327, 339, 360, 393, 423, 429, 468, 493, 495, 504, 508, 524, 530, 565, 638, 652, 723], "ζ = 1/4*": [28, 44, 83, 97, 100, 108, 108, 156, 159, 167, 206, 217, 237, 239, 239, 264, 285, 295, 302, 320, 335, 357, 413, 422, 439, 471, 483, 486, 500, 513, 527, 533, 558, 639, 664, 720], "ζ = 1/2": [52, 54, 77, 91, 97, 128, 137, 155, 165, 172, 197, 204, 217, 225, 238, 246, 301, 304, 309, 320, 325, 355, 429, 440, 448, 457, 465, 478, 496, 520, 522, 550, 554, 640, 678, 713]}}, "density_of_states": {"bin_width_cm-1": 40, "percent_of_modes": [0, 4, 11, 8, 7, 9, 7, 9, 7, 3, 6, 5, 6, 5, 3, 3, 3, 3, 1]}, "mean_frequency_cm-1": 326, "mean_frequency_by_element_cm-1": {"Fe": 213, "In": 168, "Pu": 177, "O": 399}, "debye_temperature_of_the_mean_frequency_K": 626, "widest_gap_cm-1": 0, "zero_point_energy_meV_per_atom": 60.7, "vibrational_free_energy_meV_per_atom": {"50 K": 60, "100 K": 59, "200 K": 48, "298 K": 30, "600 K": -62, "1000 K": -241}, "vibrational_entropy_J_per_K_mol_atoms": {"50 K": 1.5, "100 K": 5.5, "200 K": 14.1, "298 K": 21.3, "600 K": 36.6, "1000 K": 48.8}, "isochoric_heat_capacity_J_per_K_mol_atoms": {"50 K": 3.4, "100 K": 8.7, "200 K": 16.1, "298 K": 19.8, "600 K": 23.4, "1000 K": 24.4}, "isochoric_specific_heat_at_298_K_J_per_g_K": 0.361, "mean_on_site_force_constant_N_per_m": {"Fe": 200, "In": 254, "Pu": 749, "O": 176}, "rms_displacement_along_one_axis_at_298_K_Å": {"Fe": 0.095, "In": 0.068, "Pu": 0.056, "O": 0.089}, "rms_displacement_along_one_axis_at_0_K_Å": {"Fe": 0.045, "In": 0.033, "Pu": 0.024, "O": 0.058}, "rms_displacement_by_axis_at_298_K_Å": {"Fe": {"a": 0.062, "b": 0.136, "c": 0.068}, "In": {"a": 0.069, "b": 0.077, "c": 0.058}, "Pu": {"a": 0.053, "b": 0.062, "c": 0.051}, "O": {"a": 0.085, "b": 0.098, "c": 0.083}}}, "ground_state": {"method": "r²SCAN+U", "program": "dft", "energy_above_hull_meV_per_atom": 79, "magnetic_order": "antiferromagnetic"}, "notes_on_the_results": {"notes": ["The optical frequencies at Γ are without the shift of the longitudinal modes, which takes none above the highest.", "The zone's boundary is listed only where a wave doubles the cell. The softest mode there has 64% of its kinetic energy on Fe and 35% on O. Fe moves furthest.", "The spectrum has no gap wider than 6 cm⁻¹.", "The forces are those of its calculated antiferromagnetic order at 0 K.", "The remaining notes are on the crystal's structure and ground state.", "The ground state's moments on plutonium are the spins alone, without the orbital moments that spin–orbit coupling brings. The real moments on plutonium, and their order, may be quite different, or they may vanish."]}, "run_times": {"this_property": ["r²SCAN+U single point, 102 runs (spin-polarised): from 21 s (24 atoms, 96 k-points) to 5.9 min (48 atoms, 48 k-points) on 16 vCPUs, summing to 3.8 h.", "PBEsol+U single point, 9 runs (24 atoms, spin-polarised): from 8 s (16 k-points, light settings) to 36 s (30 k-points) on 4 vCPUs, summing to 3.5 min.", "PBEsol+U single point, 2 runs (24 atoms, spin-polarised): 18 s (140 k-points) and 36 s (128 k-points) on 16 vCPUs.", "PBEsol+U search for the lowest filling of the orbitals, 2 runs (24 atoms, 12 k-points, spin-polarised, light settings): 21 s to 2.3 min each on 4 vCPUs (Intel Xeon).", "PBEsol+U relaxation, with its SCF unconverged (24 atoms, 72 k-points, spin-polarised, 3 steps): 2.2 min on 16 vCPUs (AMD EPYC).", "PBEsol+U relaxation (24 atoms, 72 k-points, spin-polarised, 11 steps): 10 min on 16 vCPUs (AMD EPYC).", "PBEsol+U single point with band energies, 2 runs (24 atoms, 140 k-points, spin-polarised): 14 s (bands at 10 k-points) and 96 s (bands at 121 k-points) on 16 vCPUs.", "PBEsol+U DFPT permittivity and Born charges with their ground state (24 atoms, 140 k-points, 840-point k-mesh for the field's response in a reduced basis, spin-polarised): 21 min on 32 vCPUs (Intel Xeon).", "phonopy, phonon spectrum and thermal properties from given force constants (12 atoms): 3 s on 4 vCPUs (AMD EPYC).", "phonopy, phonon density of states from given force constants (12 atoms): 2 s on 4 vCPUs (AMD EPYC).", "phonopy, phonon dispersion from given force constants (12 atoms): 2 s on 4 vCPUs (AMD EPYC).", "Together these used 77 vCPU-hours."]}}